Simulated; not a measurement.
{"step": "H2* → 2 H*", "covered_by": "(EtCp)*, 4 in the cell, or 2.5 a nm²", "abbreviations": {"EtCp": "ethylcyclopentadienyl, C7H9"}, "face": "Rh(111)", "about": "Part of a network of reactions for the thermal atomic layer deposition of Rh on itself. The slab was cut from the crystal at rev-vdW-DF2's lattice (a = 3.811 Å), and is 6.6 Å thick, with its lowest 50% of atoms held. In rev-vdW-DF2's tests of this slab with Cl, CO and an adatom, a finer k-mesh than the energies' moved an energy of adsorption by up to 0.01 eV (0.6%), a wider cell (where the site was the same) by 0.04 eV (2.1%), and more held layers by 0.06 eV (3.0%), where the percentages are of those energies' mean size. The clean slab has no moment in rev-vdW-DF2, but r²SCAN+rVV10 has a magnetic state that is 3 meV an atom lower, which isn't used.", "method": "Plane-wave PAW DFT in our DFT code. rev-vdW-DF2 made the structures and vibrations, from starts that learned potentials proposed, and r²SCAN+rVV10, optB88-vdW and RPBE are single points on those structures. optB88-vdW is close kin to rev-vdW-DF2, so their agreement shows little. RPBE has no dispersion, so it binds large fragments too weakly, to the slab and to each other. A star marks what is adsorbed. Energies are electronic, with no zero-point energy unless they say so. PET-MAD ran with D3 dispersion. The slab is Rh100, with its lowest 50 atoms held, in a cell of 1.57 nm² by 25 Å, with a dipole correction. Its k-mesh is 2×2 shifted for structures and 3×3 for energies, which are extrapolated from a Gaussian smearing of 0.2 eV. Each energy had a search for lower electronic states. rev-vdW-DF2's also tested for a magnet, and the other methods have spin only where it found one. In a bond or a structure the slab's atoms are marked (s) and the layer's (l), and z is from the slab's highest atom under the layer alone. Atoms count as bonded within 1.22 times the sum of their covalent radii plus 0.1 Å, and hollows of different stacking aren't told apart. Wavenumbers are with the slab held still, so by the reduced mass the stretch of a bond to one of its atoms is too low, by up to about half where that atom is much the lighter. The layer is held still too, so the stretch of a heavy atom's bond to one of its light atoms can be several times too low. The layer's copies are spectators, and whatever the equation names is added to them. Every structure has that same count, which stay whole on the slab but are arranged anew, and its energy is taken against the layer alone, as its own search arranged it, which needn't be the lowest way. What is added can squeeze the spectators into the rest of a small cell, which can cost more than on a wide face at this coverage. Only a metal atom that is added, bare or in a complex, may bond to spectators, and not if one of its ligands is their like. Any other bond to one counts as another species, and so as another step. Whether such a layer would form, or last at a process's temperature, isn't tested here. Each reactant and product is at its lowest found, in a cell of its own with the whole layer. But H2* was sought by landing the free molecule, so a lower form may lie behind a barrier. A path may pass through such a form, and the values still count from the given one.", "the_layer_alone_in_rev-vdW-DF2": {"copies_by_their_bonds": {"C to 1 Rh (×5)": 4}}, "search": "The learned potential PET-MAD began 18 scans and 40 guesses with the bonds half made, tried tops in 64 further arrangements of the spectators, and refined the lowest. DFT tried 4 of its lowest paths, and a lower one may exist. Moves between sites, of the spectators too, are taken to be faster than the step.", "known_errors": ["Against 15 barriers of small molecules on Ru, Rh, Ir and NiAl, derived from measurements (three are those of functionals that match molecular beams, one of them RPBE), the mean absolute error was 0.41 eV (46% of the mean size) in rev-vdW-DF2, 0.50 (55%) in r²SCAN+rVV10, 0.35 (39%) in optB88-vdW and 0.16 (18%) in RPBE. On average rev-vdW-DF2 put the 7 from the gas 0.56 eV (77%) too low, the 5 splittings on the surface 0.29 eV (31%) too low and the 3 recombinations 0.28 eV (22%) too high. In rev-vdW-DF2, 29 differences between them of over 0.2 eV (0.87 on average) were 58% off, and 86% had the right sign. So rev-vdW-DF2 missed our pass mark (0.2 eV and 25%, with differences under 50% off and 85% right in sign). RPBE met it. Trends between faces are barely tested. No measured case had a halogen, a precursor or a large ligand, or was on Mo or a silicide.", "That check is of clean faces. Among spectators only two values were checked, water's binding among O on Ru and CO's barrier to burning among O on Rh (with 0.44 of a layer, against the measured 0.5), and the mean absolute error was 0.18 eV (20% of the mean size) in rev-vdW-DF2, 0.33 (37%) in r²SCAN+rVV10, 0.18 (21%) in optB88-vdW and 0.27 (30%) in RPBE. These are too few for a pass.", "A lower arrangement may exist. A fragment that is no step's reactant has seldom had such a start.", "Of 161 random states and tops on covered faces, a search twice as long from another seed found one lower by over 0.1 eV for 29 (18%), by 1.12 eV at most, and only a higher one for 25. It found one for 1 of the 2 that had none.", "In 14 random cases with no spin in the narrower cells, VASP's r²SCAN+rVV10 gave the saddles' heights over their two ends within 0.008 eV of this program's on average (1.0% of their mean size), and 0.04 eV at worst."], "outcome": "The top is a saddle that was converged on DFT's forces, with a negative curvature along its mode. DFT relaxations from its two sides gave the structures before and after it. Those could stop at 0.05 eV/Å, so either may be a shelf and no true minimum.", "top_above_the_reactants_eV": {"covered": {"rev-vdW-DF2": 0.01, "r²SCAN+rVV10": -0.17, "optB88-vdW": 0.13, "RPBE": 0.19, "range": "0.36 eV, 288% of their mean size (0.30 eV without RPBE)"}, "clean": {"rev-vdW-DF2": 0.02, "r²SCAN+rVV10": 0.01, "optB88-vdW": 0.04, "RPBE": 0.03}}, "top_above_the_free_molecule_eV": {"covered": {"rev-vdW-DF2": -0.04, "r²SCAN+rVV10": -0.22, "optB88-vdW": 0.06, "RPBE": 0.31, "range": "0.53 eV, 337% of their mean size (0.28 eV without RPBE)", "signs": "differ"}, "clean": {"rev-vdW-DF2": -0.45, "r²SCAN+rVV10": -0.64, "optB88-vdW": -0.35, "RPBE": -0.19}}, "top_above_the_products_eV": {"covered": {"rev-vdW-DF2": 0.78, "r²SCAN+rVV10": 0.83, "optB88-vdW": 0.74, "RPBE": 0.74, "range": "0.09 eV, 12% of their mean size (0.09 eV without RPBE)"}, "clean": {"rev-vdW-DF2": 0.59, "r²SCAN+rVV10": 0.63, "optB88-vdW": 0.57, "RPBE": 0.55}}, "reaction_energy_eV": {"covered": {"rev-vdW-DF2": -0.77, "r²SCAN+rVV10": -1.0, "optB88-vdW": -0.61, "RPBE": -0.55, "range": "0.45 eV, 61% of their mean size (0.39 eV without RPBE)", "signs": "agree"}, "clean": {"rev-vdW-DF2": -0.57, "r²SCAN+rVV10": -0.62, "optB88-vdW": -0.53, "RPBE": -0.53}}, "rise_of_the_top_from_the_clean_face_eV": {"rev-vdW-DF2": 0.4, "r²SCAN+rVV10": 0.42, "optB88-vdW": 0.41, "RPBE": 0.5, "range": "0.10 eV, 23% of their mean size (0.02 eV without RPBE)", "signs": "agree"}, "entrance": "PET-MAD pressed the molecule through the layer onto the slab and lifted it off in several ways, and DFT relaxed only the highest point of the lowest one or two, with the height of its centre held and springs that keep its bonds from stretching far, which can raise it. A point whose layer then moved by over 0.8 Å is passed over, so the easiest way in may be lower. It lay 6.3 Å from the slab, and at 0.01 eV against the free molecule in rev-vdW-DF2. So no clear barrier over the gas was seen, but the potential may hide one further in. The layer moved by up to 0.4 Å in that relaxation, so a point further in may lie higher.", "rates": {"about": "By transition-state theory, at kT/h over the highest in free energy of the top and the two sides, with no tunnelling, diffusion or count of equivalent paths. Where two fragments meet, a constant is per site, and is to be multiplied by both coverages. The adsorbate's atoms vibrate harmonically on a rigid slab, with imaginary modes and those under 50 cm⁻¹ raised to that, which understates the entropy of what is loosely bound. They leave out the layer's own vibrations and the entropy of its arrangements.", "°C": [200, 300, 400], "forward": {"rev-vdW-DF2_zero_point_change_to_the_top_eV": -0.01, "rev-vdW-DF2_prefactor_over_the_top_at_300_°C_per_s": "1.5e+11", "log10_rate_constant_per_s": {"rev-vdW-DF2": [11.3, 11.2, 11.1], "r²SCAN+rVV10": [13.0, 12.8, 12.5], "optB88-vdW": [10.0, 10.1, 10.2], "RPBE": [9.3, 9.5, 9.7], "range": [3.7, 3.3, 2.8], "range_without_RPBE": [3.0, 2.7, 2.3]}}, "backward": {"rev-vdW-DF2_zero_point_change_to_the_top_eV": -0.02, "rev-vdW-DF2_prefactor_over_the_top_at_300_°C_per_s": "2.6e+13", "log10_rate_constant_per_s": {"rev-vdW-DF2": [5.2, 6.7, 7.8], "r²SCAN+rVV10": [4.5, 6.3, 7.4], "optB88-vdW": [5.6, 7.1, 8.1], "RPBE": [5.6, 7.1, 8.1], "range": [1.1, 0.8, 0.7], "range_without_RPBE": [1.1, 0.8, 0.7]}}, "from_the_gas": {"about": "Of an ideal gas that is trapped at every collision, and then either leaves or takes this step, on 15 sites a nm². It assumes a free way to where the path begins, which may be a ready hole in the layer, so the real chance may be orders of magnitude lower.", "collisions_per_site_and_s_at_10_Pa": [57000.0, 52000.0, 48000.0], "log10_chance_per_collision_if_the_way_in_is_free": {"rev-vdW-DF2": [-1.3, -1.3, -1.3], "r²SCAN+rVV10": [-0.1, -0.2, -0.3], "optB88-vdW": [-2.4, -2.2, -2.0], "RPBE": [-5.0, -4.3, -3.9], "range": [4.9, 4.1, 3.6], "range_without_RPBE": [2.3, 2.0, 1.7]}}}, "in_rev-vdW-DF2": {"apart": {"H2*": "it lies clear of the slab", "H*": "H to 3 Rh"}, "along_the_path": {"before": {"eV_against_the_top_on_the_structures_mesh": 0.0, "parting_H1–H2_Å": 0.97, "bonded": "H to 1 Rh (×2)"}, "top": {"eV_against_the_top_on_the_structures_mesh": 0.0, "parting_H1–H2_Å": 1.02, "bonded": "H to 1 Rh (×2)"}, "after": {"eV_against_the_top_on_the_structures_mesh": -0.61, "parting_H1–H2_Å": 3.07, "bonded": "H to 3 Rh (×2)"}}, "at_the_top": {"bonds_to_the_slab_Å": {"H1–Rh(s)": [1.64], "H2–Rh(s)": [1.64]}, "bader_charge_e": -0.04, "bader_charges_e": {"H1": -0.03, "H2": -0.01}, "work_function_eV": {"the_layer_alone": 3.64, "with_it": 3.64}, "wavenumbers_cm-1": "151i 302 379 442 1865 2013", "to_the_nearest_spectators_Å": ["H2–H(l) 2.13", "H1–H(l) 2.18", "H2–H(l) 2.29"], "structure_Å": "H1 0.00 0.00 1.48; H2 0.96 0.34 1.38; Rh(s) 0.35 0.08 -0.12; H(l) 2.60 -0.37 2.53; H(l) -1.66 -0.91 2.57; H(l) 0.52 2.39 2.31"}}, "notes": ["H2* is bound differently on the clean face (H to 1 Rh (×2)), so the two faces' values are of unlike states.", "Some of the clean face's values are from a cell of another width.", "Where a top lies below the reactants or the products, the barrier is only the rise to the higher of those.", "In RPBE the reactant lies above the free molecule at this structure, so barriers and rates from that state mean little there."], "doubts": ["Some of these results are doubtful; see the notes after them."], "notes_on_the_results": {"doubts": ["In rev-vdW-DF2 1 of 5 starts of H2* didn't stay as they were. The lowest of those became 2 H*, 0.63 eV below the given state, which may be short-lived.", "On PET-MAD 12 of 56 starts of H2* broke up, so it may split where it reaches the slab, as most of those starts put it in a ready hole in the layer. Its state is only the lowest that stayed whole.", "On PET-MAD 30 of 40 starts of H2* on the clean face broke up, so it may split as it lands. Its state is only the lowest that stayed whole."]}, "run_times": ["a search for a fragment's layers with the learned potential PET-MAD (196 atoms): 5,414 s on 16 vCPUs (AMD EPYC).", "anneals by molecular dynamics, and relaxations with a learned potential, and not DFT (164 atoms): 138 s on one shared H100.", "relaxations with a learned potential, and not DFT (164 atoms): 2 s on one shared H100.", "rev-vdW-DF2 relaxation of a slab in our DFT code, 5 runs (164 atoms): 261 to 1,398 s each on 16 vCPUs (AMD EPYC, Intel Xeon).", "rev-vdW-DF2 single point on a slab in our DFT code, with a search for lower electronic states, 4 runs (164 to 166 atoms): 133 to 3,555 s each on 16 vCPUs (AMD EPYC, Intel Xeon).", "a search for a fragment's poses with the learned potential PET-MAD (102 atoms): 311 s on 16 vCPUs (AMD EPYC).", "a search for a step's saddles with the learned potential PET-MAD, 2 runs (102 to 166 atoms): 1,253 to 2,478 s each on 16 vCPUs (AMD EPYC).", "a search for a fragment's poses among spectators with the learned potential PET-MAD (166 atoms): 1,216 s on 16 vCPUs (AMD EPYC).", "rev-vdW-DF2 search for a saddle and its ends in our DFT code, with the learned potential PET-MAD choosing the steps (166 atoms): 2,926 s on 16 vCPUs (Intel Xeon).", "r²SCAN+rVV10 single point on a slab in our DFT code, with a search for lower electronic states, 2 runs (164 to 166 atoms): 553 to 565 s each on 16 vCPUs (Intel Xeon).", "optB88-vdW single point on a slab in our DFT code, with a search for lower electronic states, 2 runs (164 to 166 atoms): 169 to 184 s each on 16 vCPUs (AMD EPYC).", "RPBE single point on a slab in our DFT code, with a search for lower electronic states, 2 runs (164 to 166 atoms): 108 to 279 s each on 16 vCPUs (AMD EPYC, Intel Xeon).", "rev-vdW-DF2 force constants of an adsorbate by finite differences in our DFT code (166 atoms): 359 s on 16 vCPUs (AMD EPYC)."]}